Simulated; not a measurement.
{"property": "adsorption energy", "adsorbate": "NiCp2", "adsorbate_name": "bis(cyclopentadienyl)nickel", "adsorbate_formula": "C10H10Ni", "surface": "bare α-Al₂O₃(0001)", "series": ["Adsorption of the compounds MCp2 on bare α-Al₂O₃(0001), changing the central atom M", "Adsorption of NiCp2 on bare oxides, changing the oxide", "Adsorption of NiCp2 on α-Al₂O₃(0001), changing how the surface is ended"], "definition": "The energy of the slab with one adsorbate, less those of the relaxed clean slab and the free adsorbate, so that a negative one means binding. It has no zero-point, thermal or spin–orbit term.", "method": "Plane-wave PAW DFT, with a dipole correction and Gaussian smearing of 0.01 eV, extrapolated to none. r²SCAN+rVV10 relaxed the slabs at a cutoff of 570 eV with the Γ point. rev-vdW-DF2, RPBE-D3, HSE06-D3 and ωB97M-V are self-consistent single points on those structures, at 510 eV (570 for ωB97M-V). D3 is the dftd3 library's, with zero damping for RPBE and Becke–Johnson damping for HSE06. The free adsorbate is in a box, at Γ, relaxed from a conformer that the learned potential OrbMol chose. The DFT code's cutoffs are the middle of a smooth edge, and its single points have its search for lower electronic states. Its runs with the adsorbate are spin-polarised, with a free moment.", "slab": "The slab was cut from the bulk crystal, with 4 Al–O₃–Al layers, of which the lowest is held. Its back is bare and relaxed. Its cell has 56 Al and 84 O, and one adsorbate on one side, which is 0.73 per nm².", "search": "The learned potential PET-MAD with D3 and another learned potential proposed poses from 240 starts and 48 further moves. DFT took a few steps in 14 trials, and went on to relax 2. The search was for the whole molecule, and didn't look for its reactions, whose products may lie much lower. A further search with PET-MAD, from 80 more starts, let the molecule's ligands slip on its metal, and DFT's trials include its best whole poses. Starts were put in contact, so a barrier may lie between the gas and a structure here.", "known_errors": "Against 25 measured energies of small molecules on bare MgO, TiO₂ and ZnO, r²SCAN+rVV10 passed our check. It missed them by 0.12 eV on average (20% of their mean), always binding too strongly, and changes between like cases by 0.08 eV (23%). The other methods' errors in the energies were 9% in rev-vdW-DF2, 17% in RPBE-D3, 24% in HSE06-D3 and 19% in ωB97M-V. None of those adsorbates had Ni, so this case counts as unchecked. In 76 adsorptions of molecules on silicon and, less often, its oxide and nitride, mostly weak ones, the mean differences from our values corrected to CCSD(T) were 8% (0.05 eV) for r²SCAN+rVV10, 10% for rev-vdW-DF2, 12% for ωB97M-V, 15% for RPBE-D3 and 17% for HSE06-D3. In 70 random cases, two searches that were at least as thorough as this one differed by over 0.05 eV in five (by up to 1.2 eV, or about 50%), and in a sixth only one of them found a minimum with the molecule whole. So a lower structure is missed in a few per cent or more. In 25 cases, 1.3 to 2 times the area moved the energy by 0.02 eV on average (1%), and 0.19 at most. In 27 cases on nine crystalline faces, a slab half as thick again moved it by 0.01 eV on average (1%) and 0.08 at most, but on rutile TiO₂(110) the thickness moved it by up to 0.3 eV (12%).", "notes": ["A ligand has slipped or loosened, so that 3 of the molecule's 10 Ni–C bonds are still near a normal length."], "doubts": ["Some of these results are doubtful; see the notes after them."], "adsorption_energy_eV": {"r²SCAN+rVV10": -2.17, "rev-vdW-DF2": -1.51, "RPBE-D3": -1.84, "HSE06-D3": -2.56, "ωB97M-V": -2.23}, "agreement": "The 5 functionals agree on the sign. They span 1.05 eV, or 48% of r²SCAN+rVV10's value.", "in_r²SCAN+rVV10": {"geometry": {"about": "A bond here is a distance within 0.4 Å of the sum of two covalent radii, or 0.3 Å with H.", "binding": "Its Ni is bonded to 3 O of the surface; 2 of its C are each bonded to 1 Al of the surface. Within the adsorbate 7 Ni–C bonds opened. Within the slab 1 Al–O bond formed.", "bonds_to_the_surface": {"adsorbate Ni (which had bonds to 10 C) to surface O (which had bonds to 3 Al)": {"ang": [2.0, 2.05, 2.07], "bond_index_ICOBI": [0.23, 0.23, 0.19]}, "adsorbate C (which had bonds to 2 C, 1 H and 1 Ni) to surface Al (which had bonds to 3 O)": {"ang": [2.1, 2.11], "bond_index_ICOBI": [0.36, 0.37]}}, "height_of_its_lowest_Ni_over_the_outermost_Al_and_O_ang": 1.4, "its_most_changed_bonds_free_and_adsorbed_ang": {"Ni–C": [[2.168, 4.258], [2.168, 4.221], [2.168, 3.663], [2.168, 3.269]], "C–C": [[1.421, 1.459], [1.421, 1.387], [1.421, 1.393], [1.421, 1.441]]}, "largest_move_in_the_slab_but_for_H_ang": {"Al": 0.6}, "shortest_distance_to_its_periodic_images_ang": 4.0}, "parts_of_the_energy_eV": {"straining_the_slab": 1.98, "straining_the_adsorbate": 4.29, "between_its_periodic_images_without_the_slab": -0.01, "joining_the_two_in_those_shapes": -8.43}, "rVV10's_term_within_the_whole_eV": -0.71, "bader_charges_e": {"net_on_the_adsorbate's_atoms": -0.16, "at_its_closest_bonds_before_and_after": {"adsorbate C (which had bonds to 2 C, 1 H and 1 Ni)": [-0.12, -0.45], "surface Al (which had bonds to 3 O)": [2.55, 2.54], "adsorbate Ni (which had bonds to 10 C)": [0.83, 1.1], "surface O (which had bonds to 3 Al)": [-1.71, -1.64]}}, "dipole_of_the_free_adsorbate_debye": 0.0, "shift_of_the_vacuum_level_on_adsorption_eV": 0.28, "moments_muB": {"free_adsorbate": 2.0, "clean_slab": 0.0, "slab_with_the_adsorbate": 2.0, "of_which_on_the_adsorbate_by_hirshfeld": 1.77}, "other_relaxed_structures": [{"binding": "2 of its C are each bonded to 1 Al of the surface; its Ni is bonded to 3 O of the surface. Within the adsorbate 7 Ni–C bonds opened. Within the slab 1 Al–O bond formed.", "closest_bonds": ["adsorbate C (which had bonds to 2 C, 1 H and 1 Ni) to surface Al (which had bonds to 3 O), 2.02 Å", "adsorbate Ni (which had bonds to 10 C) to surface O (which had bonds to 3 Al), 2.00 Å"], "energy_from_the_same_zero_eV": -2.05}], "structure": {"about": "In Å, from the slab's nearest atom, with z along the outward normal.", "cell_ang": [[12.576, 0.0, 0.0], [-6.288, 10.891, 0.0], [0.0, 0.0, 28.0]], "adsorbate": ["Ni 1.07 0.89 1.44", "C 3.99 1.39 2.65", "C 2.61 1.42 3.05", "C 2.22 0.08 3.26", "C 3.32 -0.76 3.00", "C 4.41 0.03 2.67", "H 4.66 2.26 2.72", "H 2.10 2.32 3.36", "H 1.27 -0.28 3.66", "H 3.29 -1.84 3.00", "H 5.39 -0.32 2.37", "C -1.77 1.05 3.05", "C -2.78 2.00 2.89", "C -2.18 3.26 2.72", "C -0.78 3.10 2.71", "C -0.51 1.69 2.95", "H -1.91 -0.01 3.21", "H -3.84 1.81 2.86", "H -2.70 4.19 2.53", "H -0.06 3.90 2.90", "H 0.31 1.38 3.58"], "nearest_atoms_of_the_slab": ["O 0.00 0.00 0.00", "O 0.83 2.39 0.06", "O 2.51 0.45 0.02", "Al 3.87 1.45 0.56", "Al -0.74 3.05 0.61", "O -3.59 3.98 -0.01", "O 5.37 0.87 -0.06", "Al 1.12 0.98 -1.28", "O 4.45 -1.56 0.00", "O -4.54 1.56 -0.02", "O 7.02 -1.16 0.01", "O 3.53 3.05 -0.02", "O -1.93 1.99 -0.06", "O -0.94 4.64 -0.03", "O 6.10 3.48 0.01", "Al 0.20 -1.69 -0.46", "Al -4.26 -0.09 0.16", "O -2.68 -0.67 0.01", "O 1.79 -2.22 -0.04", "Al -5.17 4.56 0.11", "O -2.86 6.60 0.02", "Al 4.72 -3.22 0.13", "O 1.61 5.02 0.04", "Al -1.57 0.46 -0.84", "Al -2.45 5.07 -0.87", "Al 5.61 -0.60 -1.14", "Al 2.94 -1.11 -0.83", "Al 2.01 3.50 -0.83"]}}, "orbital_levels_from_the_vacuum_eV": {"about": "A thin slab's edges differ from a thick crystal's, and may be those of either face. An empty level within 1.2 eV of the vacuum is left out.", "r²SCAN+rVV10": {"clean_slab_over_the_whole_zone": {"highest_filled": -6.63, "lowest_empty": -1.29}, "free_adsorbate": {"highest_filled": -4.05, "lowest_empty": -2.15}, "with_the_adsorbate_on_the_mesh": {"highest_filled": -5.31, "lowest_empty": -3.75, "shares_of_those_on_the_adsorbate": [0.88, 0.89]}}, "HSE06": {"clean_slab_over_the_whole_zone": {"highest_filled": -7.37}, "free_adsorbate": {"highest_filled": -4.79, "lowest_empty": -1.28}, "with_the_adsorbate_on_the_mesh": {"highest_filled": -5.86, "lowest_empty": -2.85, "shares_of_those_on_the_adsorbate": [0.91, 0.91]}}}, "notes_on_the_results": {"doubts": ["It counts as whole, but has 7 Ni–C bonds stretched by over 18%, and so has gone part of the way to a reaction."]}, "runs_below": "They are those on the slab with its adsorbate, and any that ran out of memory. The references' had like inputs, and are left out with their warnings. The first steps were stopped after six on purpose, which the DFT code can call a failure.", "run_times": ["relaxations with a learned potential, and not DFT (161 atoms): 81 s on one shared H100.", "search for poses with the learned potential PET-MAD-S 1.6.0 and D3, 2 runs (161 atoms): 1,181 to 1,314 s each on 16 vCPUs (Intel Xeon).", "r²SCAN+rVV10 first steps from several poses in the DFT code, 4 runs (161 atoms): 274 to 596 s each on 8 vCPUs (AMD EPYC).", "r²SCAN+rVV10 relaxation, 2 runs (161 atoms): 192 to 311 s each on 8 vCPUs (AMD EPYC).", "r²SCAN+rVV10 single point, 2 runs (161 atoms): 249 to 1,084 s each on 8 vCPUs (AMD EPYC, Intel Xeon).", "rev-vdW-DF2 and RPBE single points (161 atoms): 155 s on 8 vCPUs (AMD EPYC).", "HSE06 single point (161 atoms): 27 s on one H200.", "ωB97M-V single point (161 atoms): 62 s on one H200."]}